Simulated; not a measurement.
{"fragment": "SiH3Cl", "formula": "SiH3Cl", "covered_by": "F*, 8 in the cell, or 5.1 a nm²", "face": "PtSi(011)", "about": "Part of a network of reactions for the thermal atomic layer deposition of PtSi on itself. The slab was cut from the crystal at rev-vdW-DF2's lattice (a = 5.657, b = 3.626, c = 5.967 Å), and is 8.2 Å thick, with its lowest 50% of atoms held and Si outermost. In rev-vdW-DF2 it had the lowest surface energy of 37 endings of 9 low-index faces that aren't polar, each in its smallest cell, at chemical potentials midway between those of the film's equilibria with its two neighbouring solids. In rev-vdW-DF2's tests of this slab with Cl, CO and an adatom, a finer k-mesh than the energies' moved an energy of adsorption by up to 0.02 eV (1.4%), and more held layers by 0.11 eV (9.7%), where the percentages are of those energies' mean size.", "method": "Plane-wave PAW DFT in our DFT code. rev-vdW-DF2 made the structures and vibrations, from starts that learned potentials proposed, and r²SCAN+rVV10, optB88-vdW and RPBE are single points on those structures. optB88-vdW is close kin to rev-vdW-DF2, so their agreement shows little. RPBE has no dispersion, so it binds large fragments too weakly, to the slab and to each other. A star marks what is adsorbed. Energies are electronic, with no zero-point energy unless they say so. PET-MAD ran with D3 dispersion. The slab is Pt48Si48, with its lowest 48 atoms held, in a cell of 1.58 nm² by 25 Å, with a dipole correction. Its k-mesh is 2×2 shifted for structures and 2×2 shifted for energies, which are extrapolated from a Gaussian smearing of 0.2 eV. Each energy had a search for lower electronic states. rev-vdW-DF2's also tested for a magnet, and the other methods have spin only where it found one. In a bond or a structure the slab's atoms are marked (s) and the layer's (l), and z is from the slab's highest atom under the layer alone. Atoms count as bonded within 1.22 times the sum of their covalent radii plus 0.1 Å, and hollows of different stacking aren't told apart. Wavenumbers are with the slab held still, so by the reduced mass the stretch of a bond to one of its atoms is too low, by up to about half where that atom is much the lighter. The layer is held still too, so the stretch of a heavy atom's bond to one of its light atoms can be several times too low. The layer's copies are spectators, and whatever the equation names is added to them. Every structure has that same count, which stay whole on the slab but are arranged anew, and its energy is taken against the layer alone, as its own search arranged it, which needn't be the lowest way. What is added can squeeze the spectators into the rest of a small cell, which can cost more than on a wide face at this coverage. Only a metal atom that is added, bare or in a complex, may bond to spectators, and not if one of its ligands is their like. Any other bond to one counts as another species, and so as another step. Whether such a layer would form, or last at a process's temperature, isn't tested here.", "the_layer_alone_in_rev-vdW-DF2": {"copies_by_their_bonds": {"F to 1 Si": 8}}, "known_errors": ["Against 9 binding energies of H, O and small molecules on Ru, Rh and Ir, derived from measurements, the mean absolute error was 0.33 eV (29% of the mean size) in rev-vdW-DF2, 0.49 (43%) in r²SCAN+rVV10, 0.33 (29%) in optB88-vdW and 0.29 (25%) in RPBE. In rev-vdW-DF2, all of them were too strong. RPBE's error is mostly that of NH₃ and two alkanes, which it binds too weakly or not at all. In rev-vdW-DF2, 7 differences between them of over 0.2 eV (0.61 on average) were 25% off, and 100% had the right sign. So rev-vdW-DF2 missed our pass mark (0.2 eV and 25%, with differences under 50% off and 85% right in sign). Trends between faces are barely tested. No measured case had a halogen, a precursor or a large ligand, or was on Mo or a compound.", "That check is of clean faces. Among spectators only two values were checked, water's binding among O on Ru and CO's barrier to burning among O on Rh (with 0.44 of a layer, against the measured 0.5), and the mean absolute error was 0.18 eV (20% of the mean size) in rev-vdW-DF2, 0.33 (37%) in r²SCAN+rVV10, 0.18 (21%) in optB88-vdW and 0.27 (30%) in RPBE. These are too few for a pass.", "A lower arrangement may exist. A fragment that is no step's reactant has seldom had such a start.", "Of 161 random states and tops on covered faces, a search twice as long from another seed found one lower by over 0.1 eV for 29 (18%), by 1.12 eV at most, and only a higher one for 25. It found one for 1 of the 2 that had none.", "In 14 random cases with no spin in the narrower cells, VASP's r²SCAN+rVV10 gave the saddles' heights over their two ends within 0.008 eV of this program's on average (1.0% of their mean size), and 0.04 eV at worst."], "search": "The learned potential PET-MAD relaxed 56 starts, and then 32 changes to the lowest. The starts brought the free molecule down onto the layer or into a hole in it, or took its poses from the clean face, so a lower form may lie behind a barrier. Some were set aside, as one of the slab's atoms left its site (22 starts); a spectator rose out of contact with the slab (4 starts). Another learned potential relaxed the lowest again. DFT relaxed 5 of the proposed structures.", "reaction": "SiH3Cl(g) → SiH3Cl*", "its_energy_eV": {"covered": {"rev-vdW-DF2": -0.34, "r²SCAN+rVV10": -0.41, "optB88-vdW": -0.45, "RPBE": 0.28, "range": "0.73 eV, 197% of their mean size (0.11 eV without RPBE)", "signs": "differ, but only by RPBE's"}, "clean": {"rev-vdW-DF2": -0.32, "r²SCAN+rVV10": -0.35, "optB88-vdW": -0.4, "RPBE": 0.19}}, "rise_from_the_clean_face_eV": {"rev-vdW-DF2": -0.02, "r²SCAN+rVV10": -0.06, "optB88-vdW": -0.05, "RPBE": 0.1, "range": "0.16 eV, of values near zero (0.04 eV without RPBE)", "signs": "differ, but only by RPBE's"}, "in_rev-vdW-DF2": {"bonded": "it lies clear of the slab", "bonded_on_the_clean_face": "no bond to the slab", "bonds_to_the_slab_Å": "none, and the nearest contact is 3.22 Å", "own_bonds_Å": {"Si1–H2": 1.48, "Si1–H3": 1.49, "Si1–H4": 1.48, "Si1–Cl5": 2.08}, "bader_charge_e": 0.04, "bader_charges_e": {"Si1": 2.69, "H2": -0.63, "H3": -0.64, "H4": -0.63, "Cl5": -0.73}, "work_function_eV": {"the_layer_alone": 6.17, "with_it": 5.92}, "wavenumbers_cm-1": "40 48 59 70 78 187 504 630 636 899 919 925 2150 2197 2210", "to_the_nearest_spectators_Å": ["Cl5–F(l) 3.12", "Si1–F(l) 3.15", "Cl5–F(l) 3.35"], "structure_Å": "Si1 0.00 0.00 3.17; H2 0.84 -1.06 3.78; H3 -0.70 -0.52 1.96; H4 -0.96 0.58 4.14; Cl5 1.27 1.53 2.54; F(l) 3.97 2.78 1.58; F(l) -1.75 2.10 1.59; F(l) 3.23 -1.01 1.57"}, "run_times": ["a search for a fragment's layers with the learned potential PET-MAD (120 atoms): 4,439 s on 16 vCPUs (AMD EPYC).", "anneals by molecular dynamics, and relaxations with a learned potential, and not DFT (104 atoms): 102 s on one shared H100.", "relaxations with a learned potential, and not DFT, 2 runs (104 to 109 atoms): 1 s each on one shared H100.", "rev-vdW-DF2 relaxation of a slab in our DFT code, 7 runs (104 to 109 atoms): 104 to 455 s each on 16 vCPUs (AMD EPYC, Intel Xeon).", "rev-vdW-DF2 single point on a slab in our DFT code, with a search for lower electronic states, 3 runs (104 to 109 atoms): 52 to 1,050 s each on 16 vCPUs (AMD EPYC, Intel Xeon).", "a search for a fragment's poses with the learned potential PET-MAD (101 atoms): 316 s on 16 vCPUs (Intel Xeon).", "a search for a fragment's poses among spectators with the learned potential PET-MAD (109 atoms): 372 s on 16 vCPUs (AMD EPYC).", "r²SCAN+rVV10 single point on a slab in our DFT code, with a search for lower electronic states, 2 runs (104 to 109 atoms): 228 to 364 s each on 16 vCPUs (AMD EPYC, Intel Xeon).", "optB88-vdW single point on a slab in our DFT code, with a search for lower electronic states, 2 runs (104 to 109 atoms): 65 to 76 s each on 16 vCPUs (AMD EPYC, Intel Xeon).", "RPBE single point on a slab in our DFT code, with a search for lower electronic states, 2 runs (104 to 109 atoms): 36 to 100 s each on 16 vCPUs (AMD EPYC, Intel Xeon).", "rev-vdW-DF2 force constants of an adsorbate by finite differences in our DFT code (109 atoms): 1,420 s on 16 vCPUs (Intel Xeon)."]}